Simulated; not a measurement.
{"formula": "CuCo2F9", "space_group": "C2", "property": "orbital make-up of the electronic states", "method": {"name": "r²SCAN+U (U = 3 eV on Cu and 2.3 eV on Co), with Löwdin's projections of the states", "program": "our DFT code", "known_error": "In our tests on eleven compounds of Cr to Ni, VASP's U, which acts on other orbitals than our DFT code's, gave the d states 1 to 9 points more of the valence edge, in one made the lowest empty state another band's, and moved the d states' centre up by up to 0.4 eV and the anion's p down by up to 0.6 in the five where those were compared, while another choice of orbitals often changes a share by 10 to 60% of itself."}, "notes": ["Our DFT code projects the states on free atoms' orbitals, made orthogonal by Löwdin's method, and our own script averages over energy, so counts and shares are approximate.", "A shell's centre is the mean energy of the middle 80% of its filled states, over all its element's atoms, and its marks are the means around their 10% and 90% points. Its count includes its share of the bonds, so a formally empty shell has one too.", "What a shell has below the lowest energy that is counted, as in the 2s bands of N, O and F, is left out, so its count can be short.", "Energies are from the valence-band top, and states are counted down to −12 eV. A shell may have gaps between its marks, so its centre is a mean and needn't be a level. Weight in a distant band can pull a mark far out, and the centre too.", "The U lowers the filled states of the shell that it acts on and raises the empty ones, so these figures depend on its size.", "The shares of the highest filled and the lowest empty state are means over any states that are degenerate with them. Those within 0.3 eV can differ, since a flatter band nearby can outweigh that state.", "The rest of the states lies in shells that aren't named, such as most elements' outer s, or in no orbital, as between the atoms. Most metals' empty p shells aren't projected on, so their neighbours' counts and shares take in part of that weight.", "The remaining notes are on the crystal's structure and ground state.", "In our tests on five chlorides and bromides, the gap in r²SCAN with a U was up to 1.5 eV too narrow. We have tested no fluoride, whose gap may be several eV too narrow.", "r²SCAN+U can choose the wrong magnetic order, or give one to a crystal that really has none.", "Where Cu is beyond divalent, the gap and the moments can be false: r²SCAN with a U gave both to LaCuO₃, whose films are paramagnetic metals (Wang et al., arXiv:2504.07369, 2025).", "With a U, an order of the d orbitals can distort a crystal far more than it really does."], "caution": "The crystal's structure or ground state is in some doubt; see the notes after the results.", "structure": {"cell": {"a": 9.274, "b": 5.334, "c": 6.534, "beta": 90.36}, "sites": [["Cu", "2a", 0, 0, 0], ["Co", "4c", 0.1668, 0.5037, 0.3307], ["F", "2b", 0, 0.5158, 0.5], ["F", "4c", 0.0852, 0.2422, 0.1675], ["F", "4c", 0.0869, 0.7427, 0.1613], ["F", "4c", 0.1622, 0.9957, 0.8317], ["F", "4c", 0.2493, 0.2787, 0.508]], "relaxed_in": "r²SCAN+U (U = 3 eV on Cu and 2.3 eV on Co)", "starting_structure": "a calculated one, made by putting other elements into a structure from the Materials Project or the Crystallography Open Database and relaxing it with the learned potential PET-OMat"}, "values": {"filled_shells": {"Cu 3d": {"electrons_per_atom": 8.6, "centre_eV": -4.81, "lower_mark_eV": -6.9, "upper_mark_eV": -1.6}, "Co 3d": {"electrons_per_atom": 6.6, "centre_eV": -4.34, "lower_mark_eV": -6.6, "upper_mark_eV": -0.7}, "F 2p": {"electrons_per_atom": 5.7, "centre_eV": -2.11, "lower_mark_eV": -5.1, "upper_mark_eV": -0.7}}, "shares_within_0.3_eV_of_the_valence_band_top_percent": {"F 2p": 51, "Co 3d": 48, "the rest": 1}, "shares_within_0.3_eV_of_the_conduction_band_bottom_percent": {"Cu 3d": 62, "F 2p": 31, "Co 3d": 3, "the rest": 5}, "shares_of_the_highest_filled_state_percent": {"F 2p": 53, "Co 3d": 47}, "shares_of_the_lowest_empty_state_percent": {"Cu 3d": 66, "F 2p": 26, "Co 3d": 2, "the rest": 6}}, "ground_state": {"method": "r²SCAN+U", "program": "our DFT code", "energy_above_hull_meV_per_atom": 23, "magnetic_order": "antiferromagnetic"}, "notes_on_the_results": {"notes": ["The remaining notes are on the crystal's structure and ground state.", "The crystal's relaxation began in space group P-3m1 with 12 atoms in the primitive cell, and didn't keep that symmetry.", "The electrons with a U may settle in several states, and this is the lowest that a search found in this cell."]}, "run_times": {"this_property": ["Our DFT code, r²SCAN+U single point with density of states (24 atoms, 108 k-points, 720-point k-mesh for the density of states, spin-polarised): 3.6 min on 16 vCPUs (AMD EPYC)."]}}